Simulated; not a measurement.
{"formula": "Y4C7", "space_group": "P2_1/c", "property": "point defect", "of": {"defect": "Al on C's site", "site": ["C", "2a", 0, 0, 0]}, "method": {"name": "HSE06 supercell at one k-point, with the atoms relaxed from where r²SCAN left them after a search in PBEsol, and corrected for its size", "program": "VASP 6.6.1, with our DFT code for the band gap and the permittivities, and pydefect 0.10.1 for the correction", "known_error": "Only two deep acceptors' levels were checked, which were 0.06 and 0.13 eV deeper than measured; those tests had no relaxation in the hybrid and no host whose gap r²SCAN closes."}, "notes": ["A shallow level's depth isn't the hybrid's own, since the model takes its mass and permittivity from the study in r²SCAN."], "caution": "Some of these results are doubtful; see the notes after them.", "values": {"host_band_gap_eV": 0.32, "stable_charges": [3, 2, 1, 0], "transition_levels": [{"charges": "+3/+2", "above_valence_band_eV": 0.3, "below_conduction_band_eV": 0.02, "kind": "shallow donor"}, {"charges": "+2/+1", "above_valence_band_eV": 0.32, "below_conduction_band_eV": 0.0, "kind": "shallow donor"}, {"charges": "+1/0", "above_valence_band_eV": 0.32, "below_conduction_band_eV": 0.0, "kind": "shallow donor"}]}, "structure": {"cell": {"a": 3.712, "b": 13.71, "c": 6.471, "beta": 104.61}, "sites": [["Y", "4e", 0.0542, 0.1632, 0.1605], ["Y", "4e", 0.3675, 0.0553, 0.7397], ["C", "2a", 0, 0, 0], ["C", "4e", 0.2667, 0.6049, 0.0495], ["C", "4e", 0.3805, 0.6964, 0.0472], ["C", "4e", 0.4674, 0.2162, 0.9237]], "relaxed_in": "r²SCAN", "starting_structure": "a calculated one from the Materials Project"}, "ground_state": {"method": "r²SCAN", "program": "our DFT code", "energy_above_hull_meV_per_atom": 0, "magnetic_order": "none"}, "notes_on_the_results": {"notes": ["Charges from +3 to −1 were calculated, in a supercell of 110 atoms whose images lie 11.0 Å apart. There, at one mean-value k-point, away from Γ, VASP relaxed 71 defect structures with PBEsol, and then, with r²SCAN, the best at each charge that the defect held. A relaxation stops, often at its first step in the second functional, once it is predicted to gain under 4 meV more in the first or 8 meV in the second, and that gain is counted. One that runs out of steps may have up to 50 meV left. The size correction (after Kumagai and Oba) uses a static permittivity of 25 to 53 by axis, from our DFT code's perturbation theory with r²SCAN. That functional gives this crystal next to no gap, so the permittivity is a rough one, from a coarse k-mesh that avoids the points of high symmetry. Each of three sites of C had its own search through the charges. The numbers here are for the site C1, on which the defect costs least in PBEsol at a charge of −1. Of the four sites that C has, only three were calculated.", "VASP then relaxed the perfect cell and five of the defect's structures in HSE06, on the same lattice. The perfect cell's atoms moved by up to 0.02 Å, which gained 0.07 eV, and the defect's structures were given the same moves beforehand. The valence-band top is the perfect cell's highest level, moved by r²SCAN's step from its k-point to the true top. The gap of 0.32 eV is HSE06's by our DFT code on r²SCAN's structure, plus the 0.02 eV by which relaxing widened it at the cell's k-point.", "With r²SCAN, VASP also ran the states that are stable or nearly so in a larger supercell, of 220 atoms whose images lie 14.8 Å apart, but at a charge of +1, a carrier that was held in the first cell didn't stay localised there. So they all keep the first cell's energies, of which that state's is less sure than usual.", "As the Fermi level rises through the gap, the defect's charge goes from +3 to +2, then +1, then 0. (+3/+2) is shallow: no deeper state of its electron was found, and a hydrogen-like model with a calculated band mass of 0.24 free-electron masses binds it by roughly 0.021 eV. (+2/+1) is shallow: no deeper state of its electron was found, and a hydrogen-like model with a calculated band mass of 0.24 free-electron masses binds it by under 0.01 eV. (+1/0) is shallow: no deeper state of its electron was found, and a hydrogen-like model with a calculated band mass of 0.24 free-electron masses binds it by under 0.01 eV. No negative state was found to be stable in the gap (though the crossing (+3/−1) lies only 0.25 eV inside the conduction band).", "Counting from the valence-band top, the study from r²SCAN's energies, in HSE06's gap of 0.30 eV on r²SCAN's structure, has (+3/+2) at 0.25 eV; (+2/+1) at 0.28 eV; (+1/0) not settled.", "At a charge of +3, it has 3 C at 2.05 to 2.21 Å and 2 Y at 2.65 to 2.68 Å, where C had 6 Y at 2.44 to 2.63 Å (of which 4 Y are now 2.77 to 4.20 Å away), and lies 1.8 Å off the site.", "The defect's own relaxation in HSE06 gained 0.07 eV at +3, 0.07 eV at +2, 0.02 eV at +1, 0.05 eV at 0 and 0.03 eV at −1. At a charge of +3 a carrier has a wide orbital, which in so small a cell gains up to 0.08 eV too much by exchange with itself, so it may be bound that much less.", "The levels on the other sites are only for information, and are from r²SCAN's energies, counted from HSE06's valence-band top. On C3 it costs as much in mid-gap, and has (+3/+2) not settled; (+2/+1) not settled; (+1/0) not settled. On C4 it costs 0.66 eV more in mid-gap, and has (+3/+2) shallow, about 0.021 eV from the conduction-band bottom by a hydrogen-like model; (+2/+1) shallow, under 0.01 eV from the conduction-band bottom by a hydrogen-like model; (+1/0) not settled, though that isn't settled. On C4 the levels aren't settled, since at a charge of 0 a run didn't finish or didn't settle. So a lower state on another site may have been missed.", "With so narrow a gap in r²SCAN the bands are far from parabolic, so the band mass is rough, and so is a shallow level's depth. Only the nearest neighbours are listed, so longer bonds may be left out. An element's sites are numbered in the order in which the structure lists them.", "In r²SCAN another spin lay about as low at a charge of +1. The hybrid wasn't run with that spin, so such a charge may be more stable than it seems here.", "Another form of this crystal is 4 meV per atom lower, so this one may be unstable to a distortion that this supercell can't hold.", "The remaining notes are on the crystal's structure and ground state.", "The ground state's bands, in r²SCAN, touch or overlap only slightly, and that functional can close a real gap."]}, "run_times": {"this_property": ["Our DFT code, r²SCAN single point (22 atoms, 30 k-points): 10 s on 4 vCPUs (AMD EPYC).", "Our DFT code, r²SCAN single point (22 atoms, 120 k-points): 8 s on 16 vCPUs (AMD EPYC).", "Our DFT code, r²SCAN single point with band energies, 3 runs (22 atoms): from 8 s (72 k-points, bands at 4 k-points) to 21 s (80 k-points, bands at 149 k-points) on 16 vCPUs (AMD EPYC), summing to 39 s.", "Our DFT code, HSE06 single point with band energies, 2 runs (22 atoms, 56 k-points): 4.2 min (bands at 5 k-points) and 4.7 min (bands at 3 k-points) on 16 vCPUs (AMD EPYC).", "Our DFT code, r²SCAN DFPT permittivity and Born charges with their ground state (22 atoms, 24 k-points): 1.9 min on 16 vCPUs (AMD EPYC).", "Our DFT code, r²SCAN DFPT Γ-point phonons with their ground state (22 atoms, 24 k-points): 13 min on 16 vCPUs (AMD EPYC).", "pydefect, finite-size charge corrections, 103 runs: 2 to 10 s each on 4 vCPUs, summing to 5.2 min.", "Its runs, timed or not, include those on the perfect crystal, and the semilocal search for the defect's structures."]}}